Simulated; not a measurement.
{"formula": "Cr2Mn5N2", "space_group": "C2/m", "property": "Bader charges", "method": {"name": "r²SCAN, with Bader's analysis of the density", "program": "our DFT code", "known_error": "In our tests on over 100 crystals, our DFT code's and VASP's mean charges of an element differed by 0.01 e in the median, and by about 0.3 e at most, in perchlorates, where our DFT code's match a calculation with all the electrons."}, "notes": ["Sites are numbered by element in the order of the structure's list, and are given only where an element's atoms differ by 0.05 e or more.", "A Bader charge is not an oxidation state: in a salt it's usually smaller, and in an alloy it also counts how the atoms share the space.", "Our own script averages the atoms' charges, and gives any maximum of the density on a bond between two like atoms of a non-metal or metalloid to those atoms.", "Electrons between the atoms, as in an electride, count as an atom's unless the density has a maximum there.", "The remaining notes are on the crystal's structure and ground state.", "r²SCAN can give a metal moments that are too large, or that the real one lacks, and can choose the wrong order.", "r²SCAN's large moments on Mn made several metals' volumes over 5% too large in our tests."], "caution": "The crystal's structure or ground state is in some doubt; see the notes after the results.", "values": {"mean_charges_e": {"Cr": 0.34, "Mn": 0.53, "N": -1.65}, "charges_of_unlike_sites_e": {"Mn1": 0.55, "Mn2": 0.29, "Mn3": 0.75}, "mean_basin_volumes_Å3": {"Cr": 13.7, "Mn": 12.6, "N": 10.1}}, "structure": {"cell": {"a": 8.601, "b": 4.09, "c": 6.459, "beta": 103}, "sites": [["Cr", "4i", 0.443, 0, 0.2933], ["Mn", "2a", 0, 0, 0], ["Mn", "4i", 0.1359, 0, 0.4218], ["Mn", "4i", 0.2799, 0, 0.8393], ["N", "4i", 0.2203, 0, 0.1503]], "relaxed_in": "r²SCAN", "starting_structure": "a calculated one from the Alexandria database"}, "ground_state": {"method": "r²SCAN", "program": "our DFT code", "energy_above_hull_meV_per_atom": 76, "magnetic_order": "antiferromagnetic", "kind_of_order_is_decided_in_this_method": false}, "notes_on_the_results": {"notes": ["The remaining notes are on the crystal's structure and ground state.", "The magnetic order is undecided, since the lowest states are too close to rank with confidence."]}, "run_times": {"this_property": ["Our DFT code, r²SCAN single point with Bader charges (18 atoms, 392 k-points, spin-polarised): 54 s on 16 vCPUs (AMD EPYC)."]}}